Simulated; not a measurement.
{"material": "amorphous Ba₀.₈Nb₀.₂O₁.₃ on Si", "family": "amorphous insulators on silicon, germanium and other cubic channels", "design": {"channel": "Si", "host": "Ba", "guest": "Nb", "share": 0.2, "nitrogen": 0}, "what": "one periodic stack of amorphous Ba₀.₈Nb₀.₂O₁.₃ and Si(001), with two interfaces", "formula": "Ba32Nb8O68Si88", "method": "A stack is periodic, with two abrupt interfaces on Si(001), and has no native oxide, interlayer, hydrogen or fixed charge. The insulator has just enough extra anions to take the electrons of the faces' cut bonds. The insulator was melted and quenched between the faces by the learned potential PET-MAD, with every mass set to 25 u, under restraints that keep the channel whole, its back bonds free of anions, the anions apart and the film unpolarised. Then r²SCAN relaxed it for up to about eight steps at one k-point, with the channel's inner planes held, and lined up the two sides by the potentials at their atoms. The insulator's edges are medians over 6 cells of the glass alone, which PET-MAD quenched and r²SCAN relaxed. They are from PBE0 with 1/ε∞ of exact exchange, in one snapshot of PET-MAD's zero-point and 300 K vibrations. The channel's edges are HSE06's at r²SCAN's lattice, with the valence edge raised as spin–orbit coupling raises r²SCAN's. The code is our DFT code, but for the channel's lattice and spin–orbit shift and the glass's ε∞, which are VASP's.", "check_against_measurements": {"summary": "This method failed its check, against internal photoemission from one group on 12 channels and photoemission from seven groups on silicon. Between channels, a change in the insulator's conduction edge over the channel's valence edge was 0.68 eV off (root mean square), where 0.5 was allowed and predicting no change gives 0.70. A change of insulator was 0.69 eV off for electrons, against 0.64, and 0.87 for holes, against 0.92. Without silica, both were about twice as far off as predicting no change. Against internal photoemission, the conduction edges of insulators other than silica lay 0.5 eV too low on silicon, on average, and 0.5 eV too high on germanium. Barriers for holes were 0.7 eV too high on average, and Al₂O₃'s and HfO₂'s on silicon 0.9 to 2.3 eV too high. Nine of the alloy channels weren't compared, SiGe among them. The channel's gap, which the barrier for electrons subtracts, is unchecked, as are the density, the permittivity and the bonds.", "properties": {}}, "caveats": ["The potential feels no long-range field, and it sets where the ions near the interface end up, and so the interface's dipole. Melting eight pairs again in r²SCAN moved their mean barriers by up to 0.7 eV, and the standard errors leave that out.", "A stack has a gap if r²SCAN gives it over 0.3 eV at its one k-point. The others are averaged in, and the mean is unsound if they are the majority.", "By our own rule, a cell is partly crystallised if its cations' strongest Bragg peak is over half a perfect crystal's. Glassy ones have 0.15 to 0.4 of it, and some lie between.", "The hybrid's gaps of these glasses can miss those of real films by about 2 eV either way. Silica's is 9.9 eV against a measured 8.9 (Afanas'ev and Stesmans, 2000)."], "this_stack": {"electron_barrier_ev": 0.826, "hole_barrier_ev": 2.67, "r2scan_gap_at_one_k_point_ev": 1.184}, "mean_of_all_stacks": {"electron_barrier_ev": 1.094, "hole_barrier_ev": 2.401, "percent_with_a_gap": 80.0}, "partly_crystallised": false, "strongest_bragg_peak_of_the_cations": 0.315, "mean_atom_of_the_channel_faces": {"bonds_to_insulator_anions": 2.0, "bonds_to_insulator_cations": 0.0, "bonds_along_the_face": 0.0, "share_with_under_four_bonds": 0.0}, "largest_force_left_ev_angstrom": 0.317, "quench_ps": 14.1, "structure_from_learned_potential": {"lattice_angstrom": [[10.88, 0.0, 0.0], [0.0, 10.88, 0.0], [0.0, 0.0, 34.976]], "sites_fractional": [["Si", 0.0215, 0.0223, 0.3943], ["Si", 0.2271, 0.2379, 0.3886], ["Si", 0.0112, 0.5267, 0.3885], ["Si", 0.2394, 0.7235, 0.3914], ["Si", 0.5054, 0.0362, 0.3859], ["Si", 0.7336, 0.2273, 0.3945], ["Si", 0.523, 0.5065, 0.3887], ["Si", 0.729, 0.729, 0.3888], ["Si", 0.1162, 0.3772, 0.3507], ["Si", 0.3696, 0.1388, 0.347], ["Si", 0.1302, 0.8764, 0.3546], ["Si", 0.3765, 0.6169, 0.3513], ["Si", 0.6353, 0.3702, 0.3511], ["Si", 0.8757, 0.122, 0.3538], ["Si", 0.6181, 0.8779, 0.3523], ["Si", 0.8742, 0.632, 0.3486], ["Si", 0.9944, 0.2485, 0.3121], ["Si", 0.2497, 0.9991, 0.3118], ["Si", 0.0041, 0.7573, 0.312], ["Si", 0.2484, 0.4972, 0.3117], ["Si", 0.5037, 0.2565, 0.3103], ["Si", 0.7504, 0.999, 0.313], ["Si", 0.4975, 0.7493, 0.3122], ["Si", 0.7525, 0.4997, 0.3111], ["Si", 0.125, 0.125, 0.2722], ["Si", 0.375, 0.375, 0.2722], ["Si", 0.125, 0.625, 0.2722], ["Si", 0.375, 0.875, 0.2722], ["Si", 0.625, 0.125, 0.2722], ["Si", 0.875, 0.375, 0.2722], ["Si", 0.625, 0.625, 0.2722], ["Si", 0.875, 0.875, 0.2722], ["Si", 0.0, 0.0, 0.2333], ["Si", 0.25, 0.25, 0.2333], ["Si", 0.0, 0.5, 0.2333], ["Si", 0.25, 0.75, 0.2333], ["Si", 0.5, 0.0, 0.2333], ["Si", 0.75, 0.25, 0.2333], ["Si", 0.5, 0.5, 0.2333], ["Si", 0.75, 0.75, 0.2333], ["Si", 0.125, 0.375, 0.1944], ["Si", 0.375, 0.125, 0.1944], ["Si", 0.125, 0.875, 0.1944], ["Si", 0.375, 0.625, 0.1944], ["Si", 0.625, 0.375, 0.1944], ["Si", 0.875, 0.125, 0.1944], ["Si", 0.625, 0.875, 0.1944], ["Si", 0.875, 0.625, 0.1944], ["Si", 0.0, 0.25, 0.1555], ["Si", 0.25, 0.0, 0.1555], ["Si", 0.0, 0.75, 0.1555], ["Si", 0.25, 0.5, 0.1555], ["Si", 0.5, 0.25, 0.1555], ["Si", 0.75, 0.0, 0.1555], ["Si", 0.5, 0.75, 0.1555], ["Si", 0.75, 0.5, 0.1555], ["Si", 0.125, 0.125, 0.1166], ["Si", 0.375, 0.375, 0.1166], ["Si", 0.125, 0.625, 0.1166], ["Si", 0.375, 0.875, 0.1166], ["Si", 0.625, 0.125, 0.1166], ["Si", 0.875, 0.375, 0.1166], ["Si", 0.625, 0.625, 0.1166], ["Si", 0.875, 0.875, 0.1166], ["Si", 0.0051, 0.997, 0.0778], ["Si", 0.2492, 0.2466, 0.0778], ["Si", 0.9996, 0.5022, 0.0773], ["Si", 0.2521, 0.7466, 0.0764], ["Si", 0.5002, 0.0013, 0.0784], ["Si", 0.7509, 0.2457, 0.0788], ["Si", 0.5025, 0.4991, 0.0771], ["Si", 0.7495, 0.7488, 0.0769], ["Si", 0.1252, 0.3745, 0.0398], ["Si", 0.3714, 0.1171, 0.0387], ["Si", 0.1266, 0.8716, 0.0369], ["Si", 0.3821, 0.6251, 0.0367], ["Si", 0.6248, 0.3648, 0.0397], ["Si", 0.8781, 0.1227, 0.0409], ["Si", 0.6259, 0.881, 0.0395], ["Si", 0.8721, 0.6216, 0.0366], ["Si", 0.9828, 0.2633, 0.0023], ["Si", 0.2723, 0.973, 0.9971], ["Si", 0.9777, 0.7703, 0.999], ["Si", 0.272, 0.476, 0.0016], ["Si", 0.4804, 0.258, 0.001], ["Si", 0.7697, 0.9883, 0.0005], ["Si", 0.4939, 0.7712, 0.9994], ["Si", 0.7664, 0.466, 0.001], ["O", 0.064, 0.5671, 0.8707], ["O", 0.6981, 0.9755, 0.8008], ["Nb", 0.4403, 0.3705, 0.7776], ["Ba", 0.238, 0.9931, 0.5464], ["Ba", 0.9979, 0.7481, 0.4569], ["Ba", 0.8037, 0.0618, 0.4937], ["O", 0.5571, 0.253, 0.7642], ["O", 0.3944, 0.2025, 0.5309], ["Ba", 0.2137, 0.743, 0.6221], ["Ba", 0.7677, 0.3925, 0.7878], ["Ba", 0.7177, 0.5182, 0.4635], ["O", 0.6003, 0.9802, 0.5095], ["O", 0.3754, 0.3663, 0.995], ["O", 0.5285, 0.4992, 0.7993], ["O", 0.6225, 0.6211, 0.3984], ["O", 0.3008, 0.3045, 0.7992], ["O", 0.3254, 0.0367, 0.8336], ["O", 0.1244, 0.6241, 0.3998], ["O", 0.7904, 0.4045, 0.7046], ["Ba", 0.243, 0.1009, 0.6473], ["Ba", 0.0271, 0.6844, 0.8019], ["O", 0.08, 0.8054, 0.5215], ["O", 0.0644, 0.8916, 0.5934], ["Ba", 0.1398, 0.3573, 0.7423], ["Ba", 0.1053, 0.1301, 0.8202], ["Ba", 0.5294, 0.8268, 0.4532], ["O", 0.6197, 0.1268, 0.4011], ["O", 0.5668, 0.749, 0.9602], ["O", 0.5749, 0.8502, 0.7308], ["O", 0.64, 0.1107, 0.8755], ["O", 0.0075, 0.3868, 0.8087], ["O", 0.3709, 0.594, 0.5797], ["Ba", 0.5155, 0.9705, 0.9253], ["Ba", 0.7247, 0.2708, 0.9263], ["Ba", 0.2486, 0.2608, 0.935], ["O", 0.7716, 0.2682, 0.4373], ["O", 0.9026, 0.2067, 0.745], ["O", 0.1076, 0.5845, 0.7385], ["Ba", 0.5546, 0.2911, 0.6852], ["Ba", 0.7699, 0.6857, 0.9273], ["O", 0.8524, 0.6609, 0.5306], ["O", 0.8701, 0.8764, 0.9902], ["O", 0.2903, 0.7501, 0.4338], ["O", 0.55, 0.6385, 0.4962], ["O", 0.3786, 0.8668, 0.9874], ["Nb", 0.8798, 0.2604, 0.695], ["Nb", 0.0025, 0.4109, 0.8612], ["O", 0.1372, 0.8522, 0.8525], ["O", 0.7705, 0.7616, 0.432], ["Ba", 0.2099, 0.6846, 0.9179], ["O", 0.267, 0.2983, 0.4286], ["O", 0.9958, 0.6491, 0.5963], ["O", 0.8736, 0.3623, 0.9906], ["Nb", 0.0958, 0.9518, 0.7192], ["Nb", 0.4812, 0.547, 0.6164], ["O", 0.2155, 0.858, 0.6938], ["Ba", 0.3292, 0.6661, 0.7287], ["O", 0.0311, 0.2037, 0.9632], ["O", 0.2322, 0.0205, 0.9552], ["O", 0.142, 0.1604, 0.5847], ["Nb", 0.7434, 0.0021, 0.8516], ["Ba", 0.7733, 0.9865, 0.7332], ["Nb", 0.9653, 0.7809, 0.5606], ["O", 0.8368, 0.4066, 0.8722], ["Ba", 0.9021, 0.6223, 0.709], ["O", 0.1237, 0.1331, 0.4017], ["O", 0.7401, 0.0425, 0.9587], ["O", 0.8154, 0.6187, 0.7746], ["Ba", 0.4316, 0.0308, 0.7586], ["Nb", 0.3021, 0.8714, 0.8399], ["O", 0.9496, 0.4995, 0.4297], ["O", 0.3791, 0.424, 0.7307], ["O", 0.4289, 0.0122, 0.4244], ["O", 0.2222, 0.4992, 0.9592], ["Ba", 0.85, 0.4754, 0.5738], ["O", 0.1786, 0.0667, 0.7492], ["O", 0.4589, 0.3782, 0.6228], ["O", 0.0151, 0.7419, 0.9551], ["O", 0.7091, 0.4949, 0.9599], ["O", 0.7161, 0.8532, 0.8759], ["O", 0.7894, 0.2222, 0.5496], ["O", 0.0264, 0.3066, 0.6728], ["Ba", 0.6329, 0.7636, 0.5481], ["O", 0.9724, 0.9805, 0.4355], ["O", 0.9802, 0.86, 0.7468], ["O", 0.3596, 0.9374, 0.6079], ["Ba", 0.4608, 0.2146, 0.4623], ["O", 0.1575, 0.4296, 0.5062], ["Ba", 0.331, 0.553, 0.4774], ["Ba", 0.9981, 0.9988, 0.9287], ["Ba", 0.5693, 0.1322, 0.5661], ["O", 0.7673, 0.1581, 0.6693], ["O", 0.836, 0.901, 0.5608], ["Ba", 0.928, 0.0886, 0.6019], ["O", 0.4971, 0.449, 0.4305], ["O", 0.0919, 0.2792, 0.8807], ["O", 0.9046, 0.0543, 0.8601], ["O", 0.507, 0.2072, 0.9585], ["O", 0.3448, 0.7965, 0.7932], ["O", 0.6435, 0.583, 0.6026], ["O", 0.4497, 0.0909, 0.6864], ["Ba", 0.6161, 0.7319, 0.7938], ["Ba", 0.5217, 0.8907, 0.6603], ["O", 0.0057, 0.0346, 0.6833], ["Ba", 0.0473, 0.3084, 0.4623], ["Ba", 0.2542, 0.3517, 0.5645], ["O", 0.4311, 0.6447, 0.6581], ["O", 0.3894, 0.8125, 0.8812]]}, "structure_after_r2scan": {"lattice_angstrom": [[10.88, 0.0, 0.0], [0.0, 10.88, 0.0], [0.0, 0.0, 34.976]], "sites_fractional": [["Si", 0.0224, 0.02, 0.3918], ["Si", 0.2249, 0.2391, 0.389], ["Si", 0.0088, 0.5241, 0.387], ["Si", 0.236, 0.721, 0.3905], ["Si", 0.5086, 0.0317, 0.3845], ["Si", 0.7344, 0.2261, 0.392], ["Si", 0.5214, 0.5054, 0.3851], ["Si", 0.7269, 0.7283, 0.3878], ["Si", 0.1157, 0.3756, 0.35], ["Si", 0.3705, 0.1389, 0.3478], ["Si", 0.1317, 0.8752, 0.3537], ["Si", 0.3736, 0.6174, 0.3499], ["Si", 0.6359, 0.3691, 0.3492], ["Si", 0.8769, 0.1209, 0.3524], ["Si", 0.6188, 0.8759, 0.3512], ["Si", 0.8738, 0.6327, 0.3481], ["Si", 0.9949, 0.2477, 0.3113], ["Si", 0.2507, 0.0, 0.3117], ["Si", 0.0045, 0.7571, 0.3115], ["Si", 0.2468, 0.4961, 0.311], ["Si", 0.5025, 0.2549, 0.3099], ["Si", 0.75, 0.9985, 0.3123], ["Si", 0.4972, 0.7486, 0.3115], ["Si", 0.7532, 0.5002, 0.3104], ["Si", 0.125, 0.125, 0.2722], ["Si", 0.375, 0.375, 0.2722], ["Si", 0.125, 0.625, 0.2722], ["Si", 0.375, 0.875, 0.2722], ["Si", 0.625, 0.125, 0.2722], ["Si", 0.875, 0.375, 0.2722], ["Si", 0.625, 0.625, 0.2722], ["Si", 0.875, 0.875, 0.2722], ["Si", 0.0, 0.0, 0.2333], ["Si", 0.25, 0.25, 0.2333], ["Si", 0.0, 0.5, 0.2333], ["Si", 0.25, 0.75, 0.2333], ["Si", 0.5, 0.0, 0.2333], ["Si", 0.75, 0.25, 0.2333], ["Si", 0.5, 0.5, 0.2333], ["Si", 0.75, 0.75, 0.2333], ["Si", 0.125, 0.375, 0.1944], ["Si", 0.375, 0.125, 0.1944], ["Si", 0.125, 0.875, 0.1944], ["Si", 0.375, 0.625, 0.1944], ["Si", 0.625, 0.375, 0.1944], ["Si", 0.875, 0.125, 0.1944], ["Si", 0.625, 0.875, 0.1944], ["Si", 0.875, 0.625, 0.1944], ["Si", 0.0, 0.25, 0.1555], ["Si", 0.25, 0.0, 0.1555], ["Si", 0.0, 0.75, 0.1555], ["Si", 0.25, 0.5, 0.1555], ["Si", 0.5, 0.25, 0.1555], ["Si", 0.75, 0.0, 0.1555], ["Si", 0.5, 0.75, 0.1555], ["Si", 0.75, 0.5, 0.1555], ["Si", 0.125, 0.125, 0.1166], ["Si", 0.375, 0.375, 0.1166], ["Si", 0.125, 0.625, 0.1166], ["Si", 0.375, 0.875, 0.1166], ["Si", 0.625, 0.125, 0.1166], ["Si", 0.875, 0.375, 0.1166], ["Si", 0.625, 0.625, 0.1166], ["Si", 0.875, 0.875, 0.1166], ["Si", 0.0042, 0.998, 0.0779], ["Si", 0.2497, 0.2467, 0.0778], ["Si", 0.0001, 0.5013, 0.0772], ["Si", 0.2525, 0.7471, 0.0767], ["Si", 0.4998, 0.0017, 0.0785], ["Si", 0.7514, 0.2464, 0.0787], ["Si", 0.5024, 0.4991, 0.0772], ["Si", 0.7502, 0.749, 0.0769], ["Si", 0.127, 0.3746, 0.0397], ["Si", 0.3735, 0.1199, 0.0385], ["Si", 0.1277, 0.8738, 0.0376], ["Si", 0.3826, 0.6266, 0.0368], ["Si", 0.6269, 0.3675, 0.0396], ["Si", 0.8789, 0.124, 0.0405], ["Si", 0.6261, 0.8818, 0.0399], ["Si", 0.8733, 0.6223, 0.0365], ["Si", 0.9839, 0.2656, 0.0019], ["Si", 0.273, 0.9753, 0.9976], ["Si", 0.9801, 0.7712, 0.9999], ["Si", 0.2747, 0.4765, 0.002], ["Si", 0.4848, 0.26, 0.0007], ["Si", 0.7698, 0.988, 0.0008], ["Si", 0.4934, 0.7738, 0.9998], ["Si", 0.7673, 0.4686, 0.0004], ["O", 0.0839, 0.5579, 0.8715], ["O", 0.718, 0.9771, 0.7993], ["Nb", 0.4765, 0.3645, 0.7761], ["Ba", 0.2275, 0.0096, 0.5434], ["Ba", 0.9902, 0.7442, 0.4568], ["Ba", 0.8064, 0.0281, 0.4903], ["O", 0.5931, 0.2495, 0.7606], ["O", 0.3911, 0.1997, 0.526], ["Ba", 0.2259, 0.757, 0.6177], ["Ba", 0.797, 0.3827, 0.7877], ["Ba", 0.7089, 0.5085, 0.4601], ["O", 0.5976, 0.951, 0.5092], ["O", 0.3814, 0.37, 0.9942], ["O", 0.562, 0.4891, 0.8005], ["O", 0.6202, 0.6193, 0.3964], ["O", 0.3407, 0.2885, 0.7967], ["O", 0.3542, 0.0275, 0.8357], ["O", 0.1235, 0.6189, 0.3993], ["O", 0.8204, 0.3906, 0.7077], ["Ba", 0.2634, 0.1376, 0.6447], ["Ba", 0.0474, 0.6736, 0.8014], ["O", 0.0287, 0.8642, 0.517], ["O", 0.0643, 0.899, 0.5912], ["Ba", 0.1736, 0.3532, 0.7448], ["Ba", 0.1261, 0.1085, 0.8211], ["Ba", 0.5198, 0.814, 0.4525], ["O", 0.6233, 0.123, 0.3993], ["O", 0.5644, 0.7521, 0.9601], ["O", 0.5985, 0.8483, 0.729], ["O", 0.6566, 0.105, 0.8752], ["O", 0.0358, 0.3889, 0.8077], ["O", 0.3723, 0.5877, 0.5796], ["Ba", 0.5188, 0.9746, 0.9252], ["Ba", 0.7342, 0.2712, 0.9265], ["Ba", 0.2525, 0.2606, 0.9369], ["O", 0.7728, 0.2681, 0.4349], ["O", 0.9399, 0.195, 0.7465], ["O", 0.1369, 0.5786, 0.7401], ["Ba", 0.5861, 0.2874, 0.683], ["Ba", 0.7693, 0.6967, 0.9309], ["O", 0.8567, 0.67, 0.5268], ["O", 0.8694, 0.8748, 0.9908], ["O", 0.2865, 0.7437, 0.4334], ["O", 0.5316, 0.617, 0.4927], ["O", 0.3784, 0.8692, 0.9871], ["Nb", 0.9162, 0.2523, 0.6971], ["Nb", 0.0253, 0.4018, 0.8605], ["O", 0.1582, 0.8494, 0.8442], ["O", 0.7657, 0.7597, 0.4315], ["Ba", 0.2159, 0.6859, 0.9204], ["O", 0.2593, 0.3004, 0.4299], ["O", 0.0168, 0.6536, 0.589], ["O", 0.8744, 0.3644, 0.9903], ["Nb", 0.1269, 0.946, 0.716], ["Nb", 0.473, 0.5357, 0.6186], ["O", 0.2468, 0.8545, 0.6901], ["Ba", 0.3542, 0.6638, 0.7289], ["O", 0.0291, 0.2094, 0.9616], ["O", 0.2316, 0.0224, 0.9555], ["O", 0.1426, 0.1795, 0.5835], ["Nb", 0.7572, 0.9947, 0.8509], ["Ba", 0.7938, 0.9769, 0.731], ["Nb", 0.9541, 0.7937, 0.561], ["O", 0.8588, 0.3879, 0.869], ["Ba", 0.9326, 0.6091, 0.7077], ["O", 0.1234, 0.1314, 0.4012], ["O", 0.7416, 0.0389, 0.9582], ["O", 0.8409, 0.6122, 0.7728], ["Ba", 0.4599, 0.0313, 0.7608], ["Nb", 0.3276, 0.8621, 0.8392], ["O", 0.9456, 0.493, 0.4278], ["O", 0.4137, 0.4252, 0.7304], ["O", 0.4341, 0.0061, 0.4235], ["O", 0.2235, 0.4985, 0.9594], ["Ba", 0.9221, 0.4711, 0.5571], ["O", 0.2067, 0.0387, 0.7527], ["O", 0.4357, 0.3695, 0.6278], ["O", 0.0187, 0.7458, 0.9557], ["O", 0.7125, 0.4966, 0.9586], ["O", 0.7227, 0.8416, 0.8716], ["O", 0.7959, 0.1824, 0.5432], ["O", 0.0586, 0.3169, 0.6766], ["Ba", 0.6244, 0.733, 0.5482], ["O", 0.9701, 0.9752, 0.4324], ["O", 0.0019, 0.848, 0.7366], ["O", 0.369, 0.9568, 0.6025], ["Ba", 0.4647, 0.2105, 0.4583], ["O", 0.1069, 0.4312, 0.5099], ["Ba", 0.3174, 0.5317, 0.4688], ["Ba", 0.0001, 0.0003, 0.9318], ["Ba", 0.5663, 0.1031, 0.5612], ["O", 0.8029, 0.1533, 0.67], ["O", 0.8122, 0.8807, 0.575], ["Ba", 0.9266, 0.0946, 0.6003], ["O", 0.4925, 0.4421, 0.426], ["O", 0.1158, 0.2677, 0.8781], ["O", 0.9205, 0.0373, 0.8602], ["O", 0.5129, 0.2093, 0.958], ["O", 0.3902, 0.7896, 0.7945], ["O", 0.6337, 0.5597, 0.6046], ["O", 0.4674, 0.0964, 0.6873], ["Ba", 0.6431, 0.7256, 0.794], ["Ba", 0.5141, 0.8905, 0.6609], ["O", 0.0533, 0.0506, 0.6818], ["Ba", 0.0244, 0.2958, 0.4594], ["Ba", 0.2623, 0.3584, 0.5592], ["O", 0.4288, 0.6463, 0.6576], ["O", 0.3967, 0.8044, 0.8836]]}, "definitions": "The barrier for holes is the channel's valence edge less the insulator's, and that for electrons is the insulator's conduction edge less the channel's. By our own rule, the glass's valence edge passes over one filled level for every 20 anions, which in oxides usually puts it 0.2 to 0.7 eV under the highest, and with nitrogen can put it further. Its conduction edge passes over up to as many empty levels that are spread over fewer than ten atoms.", "run_times": ["r²SCAN and HSE06 on the channel's crystal in our DFT code (8 atoms): 26 s on 16 vCPUs (Intel Xeon).", "melt, quench and vibrations of the glass with PET-MAD, 6 runs (92 atoms): 1,132 to 1,307 s each on 4 vCPUs (Intel Xeon).", "r²SCAN relaxation of the glass in our DFT code, 6 runs (92 atoms): 484 to 1,802 s each on 16 vCPUs (Intel Xeon).", "levels of the glass in our DFT code, once with HSE06 and twice with dielectric-dependent PBE0, 6 runs (92 atoms): 371 to 509 s each on 16 vCPUs (Intel Xeon).", "melt and quench of the insulator on the channel with PET-MAD, 10 runs (196 atoms): 357 to 986 s each on 16 vCPUs (AMD EPYC, Intel Xeon).", "r²SCAN relaxation of the stack in our DFT code, 10 runs (196 atoms): 131 to 305 s each on 16 vCPUs (Intel Xeon)."]}